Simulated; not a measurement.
{"formula": "C9H13N3OSSn", "space_group": "P2_1", "property": "Mössbauer parameters", "of": {"nucleus": "119Sn"}, "method": {"name": "r²SCAN+rVV10", "program": "dft", "known_error": "In our tests its isomer shifts missed 27 measured ones by 0.12 mm/s on average, and its splittings were typically a quarter off, and too large for tin(II)."}, "notes": ["The parameters are for atoms at rest. Velocities are for the γ ray of 23.87 keV. The splitting has the sign of eQVzz, for the excited level's tabulated quadrupole moment Q of −132 mb (Stone, IAEA, INDC(NDS)-0833, 2021).", "The isomer shift is against CaSnO₃ or SnO₂, from the density at the nucleus by a straight line that is fitted to the measured shifts of 27 sites. How well it ranks similar crystals hasn't been tested.", "Spin–orbit coupling is left out, which can move the gradients at and beside Sn. In our tests it moved some heavy elements' by next to nothing, and Bi's in Bi₂Se₃ by over half.", "The remaining notes are on the crystal's structure and ground state.", "The gap in r²SCAN+rVV10 is typically 20 to 30% too narrow, by our tests."], "caution": "The crystal's structure or ground state is in some doubt; see the notes after the results.", "structure": {"cell": {"a": 8.119, "b": 7.127, "c": 10.765, "beta": 98.58}, "sites": [["N", "2a", 0.0177, 0.0359, 0.4395], ["N", "2a", 0.0622, 0.5, 0.8846], ["N", "2a", 0.3567, 0.0307, 0.2787], ["H", "2a", 0.0178, 0.4601, 0.1869], ["H", "2a", 0.161, 0.6284, 0.3547], ["H", "2a", 0.1795, 0.2548, 0.7089], ["H", "2a", 0.1839, 0.8704, 0.6525], ["H", "2a", 0.3128, 0.1631, 0.6059], ["H", "2a", 0.381, 0.6274, 0.3576], ["H", "2a", 0.3377, 0.4145, 0.1432], ["H", "2a", 0.4015, 0.863, 0.7078], ["H", "2a", 0.2695, 0.4118, 0.3508], ["H", "2a", 0.3647, 0.3904, -0.0165], ["H", "2a", 0.361, 0.6155, 0.051], ["H", "2a", 0.3991, 0.264, 0.7531], ["H", "2a", 0.2599, 0.7375, 0.7898], ["Sn", "2a", 0.3091, 0.5395, 0.5882], ["C", "2a", 0.0025, 0.4756, 0.0861], ["C", "2a", 0.1009, 0.0065, 0.1343], ["C", "2a", 0.0992, 0.0316, 0.3601], ["C", "2a", 0.1229, 0.4826, 0.0096], ["C", "2a", 0.1942, 0.0246, 0.2591], ["C", "2a", 0.2764, 0.5542, 0.3882], ["C", "2a", 0.2979, 0.2717, 0.6743], ["C", "2a", 0.3068, 0.4747, 0.0497], ["C", "2a", 0.2856, 0.7837, 0.6982], ["O", "2a", 0.4236, 1.0441, 0.3981], ["S", "2a", 0.1925, -0.0087, 0.9997]], "relaxed_in": "r²SCAN+rVV10", "starting_structure": "a measured one from the Crystallography Open Database"}, "values": {"sites": {"Sn": {"isomer_shift_mm_per_s": 1.4, "quadrupole_splitting_mm_per_s": -3.98, "Vzz_1e21_V_per_m2": 48.0, "asymmetry": 0.04, "Vzz_axis": "towards a neighbouring O"}}}, "ground_state": {"method": "r²SCAN+rVV10", "program": "dft", "energy_above_hull_meV_per_atom": 319, "magnetic_order": "none"}, "notes_on_the_results": {"notes": ["By Löwdin's projections, Sn's valence shell holds 1.06 s and 1.63 p electrons, of which the p orbital along the axis of Vzz holds 0.37 electrons, and the two across it 0.63 each on average. These counts move charge from anions to cations, so they compare only between sites with like neighbours, and to about 0.03 electron. In our tests such counts followed large changes of a gradient, but not always those of about 10%. In a few test crystals an s electron was worth about +3.6 mm/s of shift, and a p electron −0.4.", "The remaining notes are on the crystal's structure and ground state.", "The crystal's relaxation moved far from the starting structure.", "Its volume ends 7% smaller than in the measured structure from which it began. The calculation leaves out thermal and zero-point expansion."]}, "run_times": {"this_property": ["r²SCAN+rVV10 single point with electric field gradients (56 atoms, 72 k-points): 24 s on 16 vCPUs (AMD EPYC).", "r²SCAN+rVV10 single point (56 atoms, 72 k-points): 31 s on 16 vCPUs (AMD EPYC).", "Together these used 15 vCPU-minutes."]}}